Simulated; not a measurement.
{"formula": "K2TlInSe4", "space_group": "I-4", "property": "orbital make-up of the electronic states", "method": {"name": "r²SCAN+rVV10, with Löwdin's projections of the states", "program": "our DFT code", "known_error": "In our tests on 61 crystals, our DFT code and VASP agreed within 0.05 eV on a centre and 1 point on a share nine times in ten, but another choice of orbitals often changes a share by 10 to 60% of itself, and typically moves a centre by 0.1 eV, or by 0.3 for an early metal's d and 0.7 for a metal's p."}, "notes": ["Our DFT code projects the states on free atoms' orbitals, made orthogonal by Löwdin's method, and our own script averages over energy, so counts and shares are approximate.", "A shell's centre is the mean energy of the middle 80% of its filled states, over all its element's atoms, and its marks are the means around their 10% and 90% points. Its count includes its share of the bonds, so a formally empty shell has one too.", "Energies are from the valence-band top, and states are counted down to −17 eV. A shell may have gaps between its marks, so its centre is a mean and needn't be a level. Weight in a distant band can pull a mark far out, and the centre too.", "The shares of the highest filled and the lowest empty state are means over any states that are degenerate with them. Those within 0.3 eV can differ, since a flatter band nearby can outweigh that state.", "The rest of the states lies in shells that aren't named, such as most elements' outer s, or in no orbital, as between the atoms. At the lowest empty state it is so large that the named shells are a poor description. Most metals' empty p shells aren't projected on, so their neighbours' counts and shares take in part of that weight.", "These states are calculated without spin–orbit coupling, which would split In 5p, Se 4p and Tl 6p.", "The remaining notes are on the crystal's structure and ground state.", "The gap in r²SCAN+rVV10 is typically 20 to 30% too narrow, by our tests."], "values": {"filled_shells": {"K 3p": {"electrons_per_atom": 6.0, "centre_eV": -13.49, "lower_mark_eV": -13.6, "upper_mark_eV": -13.3}, "Tl 6s": {"electrons_per_atom": 1.2, "centre_eV": -6.37, "lower_mark_eV": -11.4, "upper_mark_eV": -4.7}, "Tl 6p": {"electrons_per_atom": 1.5, "centre_eV": null, "lower_mark_eV": null, "upper_mark_eV": -1.4}, "In 5s": {"electrons_per_atom": 1.0, "centre_eV": -5.89, "lower_mark_eV": -12.4, "upper_mark_eV": -4.2}, "In 5p": {"electrons_per_atom": 1.6, "centre_eV": null, "lower_mark_eV": null, "upper_mark_eV": -1.6}, "Se 4p": {"electrons_per_atom": 4.7, "centre_eV": -1.68, "lower_mark_eV": -4.3, "upper_mark_eV": -0.7}}, "shares_within_0.3_eV_of_the_valence_band_top_percent": {"Se 4p": 95, "the rest": 4}, "shares_within_0.3_eV_of_the_conduction_band_bottom_percent": {"Se 4p": 46, "Tl 6s": 16, "In 5s": 5, "the rest": 31}, "shares_of_the_highest_filled_state_percent": {"Se 4p": 98, "the rest": 2}, "shares_of_the_lowest_empty_state_percent": {"Se 4p": 40, "Tl 6s": 14, "In 5s": 6, "the rest": 41}}, "structure": {"cell": {"a": 7.619, "c": 8.837}, "sites": [["K", "2a", 0, 0, 0], ["K", "2c", 0, 0.5, 0.25], ["Tl", "2b", 0, 0, 0.5], ["In", "2d", 0, 0.5, 0.75], ["Se", "8g", 0.1862, 0.2549, 0.6273]], "relaxed_in": "r²SCAN+rVV10", "starting_structure": "a calculated one from the Alexandria database"}, "ground_state": {"method": "r²SCAN+rVV10", "program": "our DFT code", "energy_above_hull_meV_per_atom": 58, "magnetic_order": "none"}, "notes_on_the_results": {"notes": ["Part of Tl 6p lies far down, among the s bands, which pull its lower mark down to −12.6 eV, and can pull its centre too, which comes out at −4.62 eV, so neither is given as a value.", "Part of In 5p lies far down, among the s bands, which pull its lower mark down to −12.5 eV, and can pull its centre too, which comes out at −4.89 eV, so neither is given as a value.", "The highest energy at which K 3p holds most of the states is −13.36 eV, and the next band begins 0.35 eV above that."]}, "run_times": {"this_property": ["Our DFT code, r²SCAN+rVV10 single point with density of states (8 atoms, 5×5×5 k-mesh, 11×11×11 k-mesh for the density of states): 51 s on 16 vCPUs (Intel Xeon)."]}}